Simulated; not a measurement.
{"formula": "Na2AgAcCl6", "space_group": "R3", "property": "spin–orbit splittings at the band edges", "method": {"name": "r²SCAN with spin–orbit coupling", "program": "dft", "known_error": "In our tests on 11 semiconductors with no atom heavier than tellurium, r²SCAN's split-off energies were typically 5% under the measured ones (in Carrier and Wei, arXiv:cond-mat/0403409), while its gaps are usually too narrow, and its spin splittings have had only one test against measurement (Sakano et al., arXiv:1205.3005)."}, "notes": ["The bands, and so the gap, were made self-consistent with spin–orbit coupling, with no atom moved.", "Coordinates of k are in the reciprocal axes of the conventional cell.", "The remaining notes are on the crystal's structure and ground state.", "r²SCAN+rVV10 puts Cu's and Ag's filled d levels too high, so such a compound's gap is typically 1 to 2 eV too narrow, and can close."], "values": {"r²SCAN_gap_without_the_coupling_eV": 4.2, "r²SCAN_gap_with_the_coupling_eV": 4.17, "valence_top_at": "near k = (0, 0, 0.97)", "conduction_bottom_at": "Γ", "valence_spin_splitting_meV": 7, "conduction_spin_splitting_meV": 0, "conduction_spin_splitting_coefficient_α_eV_Å": "under 0.05"}, "structure": {"cell": {"a": 7.05, "c": 18.698}, "sites": [["Na", "3a", 0, 0, 0], ["Na", "3a", 0, 0, 0.5007], ["Ag", "3a", 0, 0, 0.2078], ["Ac", "3a", 0, 0, 0.704], ["Cl", "9b", 0.0203, 0.7147, 0.1009], ["Cl", "9b", 0.0243, 0.3611, 0.2655]], "relaxed_in": "r²SCAN+rVV10", "starting_structure": "a calculated one from the Alexandria database"}, "ground_state": {"method": "r²SCAN+rVV10", "program": "dft", "energy_above_hull_meV_per_atom": 94, "magnetic_order": "none"}, "notes_on_the_results": {"notes": ["Without the coupling, neither edge is a threefold level that lies clear of the other bands, so no split-off energy is given.", "Spins at the valence edge: the band's two branches lie 6.7 meV apart. The edge lies 0.179 Å⁻¹ from the zone-boundary point k = (0, 0, 1.5), where time reversal makes them meet, and 47 meV higher than the band there. That is more than the splitting, so the edge has been moved by something else, and no linear coefficient describes it.", "Spins at the conduction edge: the band's two branches lie within 1 meV of each other. Near Γ they have no splitting that is linear in k, or one with a coefficient under 0.05 eV Å. The fit gives about 0.006, which is too small to be resolved here."]}, "run_times": {"this_property": ["r²SCAN single point, 2 runs (10 atoms): 18 s (50 k-points) and 44 s (162 k-points) on 4 vCPUs (Intel Xeon).", "r²SCAN single point with band energies, 3 runs (10 atoms, 50 k-points): from 19 s (bands at 7 k-points) to 44 s (bands at 41 k-points) on 4 vCPUs (Intel Xeon), summing to 88 s.", "r²SCAN+SOC single point with band energies (10 atoms, 50 k-points, with a search for the band edges over many further k-points): 79 s on 16 vCPUs (AMD EPYC).", "Together these used 31 vCPU-minutes."]}}